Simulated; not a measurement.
{"formula": "Zr3N2", "space_group": "P-3m1", "property": "Bader charges", "method": {"name": "r²SCAN, with Bader's analysis of the density", "program": "our DFT code", "known_error": "In our tests on over 100 crystals, our DFT code's and VASP's mean charges of an element differed by 0.01 e in the median, and by about 0.3 e at most, in perchlorates, where our DFT code's match a calculation with all the electrons."}, "notes": ["Sites are numbered by element in the order of the structure's list, and are given only where an element's atoms differ by 0.05 e or more.", "A Bader charge is not an oxidation state: in a salt it's usually smaller, and in an alloy it also counts how the atoms share the space.", "Our own script averages the atoms' charges, and gives any maximum of the density on a bond between two like atoms of a non-metal or metalloid to those atoms.", "Electrons between the atoms, as in an electride, count as an atom's unless the density has a maximum there."], "structure": {"cell": {"a": 3.227, "c": 8.03}, "sites": [["Zr", "1a", 0, 0, 0], ["Zr", "2d", "1/3", "2/3", 0.3323], ["N", "2d", "1/3", "2/3", 0.8391]], "relaxed_in": "r²SCAN", "starting_structure": "a calculated one from the Alexandria database"}, "values": {"mean_charges_e": {"Zr": 1.3, "N": -1.94}, "charges_of_unlike_sites_e": {"Zr1": 2.07, "Zr2": 0.91}, "mean_basin_volumes_Å3": {"Zr": 15.8, "N": 12.5}}, "ground_state": {"method": "r²SCAN", "program": "our DFT code", "energy_above_hull_meV_per_atom": 72, "magnetic_order": "none"}, "notes_on_the_results": {"notes": ["The remaining notes are on the crystal's structure and ground state.", "Another structure of this formula, one built by analogy with a form of Hf₃N₂, in space group R-3m, lies 57 meV per atom below the crystal."]}, "run_times": {"this_property": ["Our DFT code, r²SCAN single point with Bader charges (5 atoms, 1,125 k-points): 12 s on 4 vCPUs (AMD EPYC)."]}}